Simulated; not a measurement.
{"formula": "SrYAuSe3", "space_group": "P2_1/m", "property": "phonon spectrum", "method": {"name": "harmonic phonons by finite displacements in r²SCAN+rVV10", "program": "Our DFT code for the forces and phonopy 4.13 for the interpolation, with our own scripts for the force constants and sums", "known_error": "In our tests of r²SCAN, 11 of 136 crystals with a measured structure had an imaginary mode, and in 7 crystals whose lowest mode was at 20i to 73i cm⁻¹, VASP's lay within 9 cm⁻¹ of it."}, "notes": ["The force constants are from frozen waves at 8 distinct wavevectors, on a superlattice that is at least 8 Å across.", "The LO–TO splitting is from Born charges and ε∞ found by perturbation theory in our DFT code with r²SCAN.", "The optical frequencies at Γ are without the shift of the longitudinal modes.", "The zone's boundary is listed only where a wave doubles the cell.", "A negative frequency is an imaginary one.", "Wavevectors q are in the reciprocal axes of the conventional cell.", "The values leave out spin–orbit coupling."], "caution": "Some of these results are doubtful; see the notes after them.", "values": {"has_imaginary_modes": true, "most_imaginary_frequency_cm-1": -17, "most_imaginary_at": "q = (0, 1/2, 0)", "highest_frequency_cm-1": 229, "optical_frequencies_at_gamma_cm-1": [7, 32, 41, 50, 55, 55, 66, 69, 82, 93, 94, 101, 104, 108, 112, 126, 129, 131, 135, 138, 142, 143, 148, 157, 158, 160, 164, 172, 179, 181, 187, 200, 206], "highest_longitudinal_frequency_at_gamma_cm-1": 226, "frequencies_at_zone_boundary_cm-1": {"q = (0, 1/2, 0)": [-17, -17, 41, 41, 60, 60, 79, 79, 85, 85, 92, 92, 104, 104, 107, 107, 117, 117, 135, 135, 146, 146, 148, 148, 156, 156, 166, 166, 169, 169, 179, 179, 181, 181, 200, 200], "q = (0, 1/2, 1/2)": [-16, -16, 42, 42, 60, 60, 79, 79, 86, 86, 92, 92, 104, 104, 106, 106, 117, 117, 134, 134, 141, 141, 146, 146, 163, 163, 164, 164, 169, 169, 177, 177, 181, 181, 203, 203], "q = (1/2, 1/2, 0)": [-15, -15, 41, 41, 59, 59, 78, 78, 86, 86, 98, 98, 103, 103, 115, 115, 120, 120, 128, 128, 145, 145, 148, 148, 159, 159, 165, 165, 168, 168, 177, 177, 179, 179, 196, 196], "q = (1/2, 1/2, 1/2)": [-15, -15, 42, 42, 60, 60, 77, 77, 86, 86, 99, 99, 103, 103, 117, 117, 121, 121, 128, 128, 142, 142, 147, 147, 161, 161, 165, 165, 167, 167, 177, 177, 181, 181, 197, 197], "q = (0, 0, 1/2)": [6, 25, 29, 35, 36, 41, 48, 56, 59, 65, 68, 73, 94, 96, 97, 104, 112, 121, 123, 130, 134, 137, 137, 142, 144, 147, 154, 158, 162, 163, 173, 179, 196, 197, 208, 216], "q = (1/2, 0, 0)": [13, 25, 27, 36, 53, 53, 61, 64, 64, 69, 75, 83, 87, 88, 97, 100, 106, 115, 121, 126, 128, 128, 145, 146, 148, 149, 152, 155, 158, 160, 177, 179, 192, 195, 207, 224], "q = (1/2, 0, 1/2)": [13, 14, 32, 39, 46, 56, 58, 63, 70, 77, 78, 81, 88, 92, 101, 106, 110, 118, 119, 119, 126, 126, 137, 144, 146, 150, 152, 155, 158, 160, 176, 183, 186, 192, 212, 229]}, "dispersion_cm-1": {"(ζ, 0, 0)": {"ζ = 0": [0, 0, 0, 7, 32, 41, 50, 55, 57, 66, 69, 82, 94, 95, 101, 104, 112, 116, 126, 129, 131, 135, 138, 142, 148, 154, 157, 161, 162, 164, 174, 179, 187, 195, 200, 221], "ζ = 1/4*": [10, 17, 26, 31, 33, 47, 55, 56, 65, 69, 70, 82, 89, 97, 99, 100, 106, 118, 121, 127, 130, 141, 142, 144, 144, 148, 155, 157, 160, 163, 175, 179, 189, 195, 204, 223], "ζ = 1/2": [13, 25, 27, 36, 53, 53, 61, 64, 64, 69, 75, 83, 87, 88, 97, 100, 106, 115, 121, 126, 128, 128, 145, 146, 148, 149, 152, 155, 158, 160, 177, 179, 192, 195, 207, 224]}, "(0, ζ, 0)": {"ζ = 0": [0, 0, 0, 18, 32, 41, 50, 55, 55, 66, 69, 82, 93, 100, 101, 104, 108, 116, 126, 129, 131, 135, 138, 142, 143, 148, 157, 158, 164, 172, 179, 181, 187, 200, 206, 214], "ζ = 1/4*": [-24, 22, 36, 39, 51, 62, 65, 70, 71, 84, 85, 91, 101, 103, 108, 112, 116, 121, 121, 128, 137, 139, 147, 147, 150, 151, 154, 158, 167, 174, 176, 180, 184, 186, 193, 214], "ζ = 1/3*": [-25, 17, 40, 40, 56, 63, 70, 75, 80, 86, 87, 95, 100, 102, 110, 116, 117, 122, 127, 132, 138, 138, 148, 150, 152, 157, 159, 163, 166, 172, 172, 179, 181, 185, 192, 211], "ζ = 1/2": [-17, -17, 41, 41, 60, 60, 79, 79, 85, 85, 92, 92, 104, 104, 107, 107, 117, 117, 135, 135, 146, 146, 148, 148, 156, 156, 166, 166, 169, 169, 179, 179, 181, 181, 200, 200]}, "(0, 0, ζ)": {"ζ = 0": [0, 0, 0, 7, 32, 41, 50, 55, 56, 66, 69, 82, 94, 94, 101, 104, 112, 114, 129, 131, 135, 138, 138, 142, 143, 148, 157, 161, 162, 164, 174, 179, 187, 197, 200, 224], "ζ = 1/4*": [6, 16, 22, 29, 33, 37, 49, 54, 60, 62, 70, 79, 94, 96, 100, 104, 112, 117, 128, 130, 135, 136, 138, 142, 144, 149, 155, 159, 161, 164, 174, 180, 192, 198, 202, 221], "ζ = 1/2": [6, 25, 29, 35, 36, 41, 48, 56, 59, 65, 68, 73, 94, 96, 97, 104, 112, 121, 123, 130, 134, 137, 137, 142, 144, 147, 154, 158, 162, 163, 173, 179, 196, 197, 208, 216]}}, "density_of_states": {"bin_width_cm-1": 20, "percent_of_modes": [1, 5, 7, 10, 11, 11, 12, 15, 14, 8, 3, 0], "percent_imaginary": 2.7}, "mean_frequency_cm-1": null, "zero_point_energy_meV_per_atom": null, "vibrational_entropy_J_per_K_mol_atoms": null, "isochoric_heat_capacity_J_per_K_mol_atoms": null}, "structure": {"cell": {"a": 8.281, "b": 4.116, "c": 9.317, "beta": 104.65}, "sites": [["Sr", "2e", 0.2045, 0.25, 0.2492], ["Y", "2e", 0.68, 0.25, 0.1683], ["Au", "2e", 0.1074, 0.25, 0.5814], ["Se", "2e", 0.0874, 0.25, 0.8617], ["Se", "2e", 0.566, 0.25, 0.85], ["Se", "2e", 0.7194, 0.25, 0.4808]], "relaxed_in": "r²SCAN+rVV10", "starting_structure": "a calculated one from the Open Quantum Materials Database"}, "ground_state": {"method": "r²SCAN+rVV10", "program": "our DFT code", "energy_above_hull_meV_per_atom": 44, "magnetic_order": "none"}, "notes_on_the_results": {"notes": ["There are imaginary modes at 4 of the 8 wavevectors that were calculated. The lowest calculated mode is 17i cm⁻¹ at q = (0, 1/2, 0). It has 89% of its kinetic energy on Au and 10% on Se. Au moves furthest. So the crystal would probably distort at 0 K, unless zero-point motion prevents it. Heat can make such a structure stable, which harmonic phonons can't show. The interpolation between the waves goes down to 28i cm⁻¹, which may be its own error.", "The sums over the modes don't count as values, since they need every mode to be real. With every imaginary mode, which is 2.7% of all, taken as a real one of the same size, the sums over the zone give a mean frequency of 118 cm⁻¹, a zero-point energy of 21.9 meV per atom, and at 298 K an entropy of 43.1 and a heat capacity of 24.2 J/(K·mol of atoms).", "The dispersion's lines are in the reciprocal axes of the conventional cell, and run from Γ up to the wave that doubles the primitive cell. A point with * is interpolated, which is least sure for the lowest branches, and can make a real mode imaginary. At ζ = 0 the longitudinal modes have their shift for that direction. On a superlattice under 10 Å across, a low mode with * can be off by half or more, as one was in our test of HfVGe. A mode with * that lies below the lowest calculated one may be the interpolation's own error. Here the interpolation may well make the lowest modes too soft.", "The remaining notes are on the crystal's structure and ground state.", "In r²SCAN+rVV10, a gap as narrow as this crystal's is often half the real one, or less."]}, "run_times": {"this_property": ["Our DFT code, r²SCAN+rVV10 single point, 97 runs: from 17 s (12 atoms, 192 k-points) to 2.7 min (24 atoms, 96 k-points) on 16 vCPUs, summing to 1.7 h.", "Our DFT code, r²SCAN DFPT permittivity and Born charges with their ground state (12 atoms, 120 k-points, further k-points of its own for the field's response): 1.9 min on 16 vCPUs (AMD EPYC).", "phonopy, phonon spectrum and thermal properties from given force constants (12 atoms): 6 s on 4 vCPUs (Intel Xeon).", "phonopy, phonon density of states from given force constants (12 atoms): 2 s on 4 vCPUs (Intel Xeon).", "phonopy, phonon dispersion from given force constants (12 atoms): 1 s on 4 vCPUs (Intel Xeon).", "Together these used 28 vCPU-hours."]}}